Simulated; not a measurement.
{"formula": "La2NiAu3Al4", "space_group": "P-4m2", "property": "optical response and colour of a metal", "method": {"name": "r²SCAN", "program": "our DFT code", "known_error": "In our tests on 21 metals, its reflectance near 633 nm missed the measured one by 4 percentage points in the median, but by 19 to 28 in copper, TiN and AuAl₂, and in an earlier test by 38 in VN."}, "notes": ["The spectrum is that of independent particles, without local fields or spin–orbit coupling. The free electrons' damping isn't calculated, but taken as 0.1 eV. The transitions between bands are smeared by 0.1 eV, and their lifetimes, which would smooth peaks and dips, are left out.", "A reflectance is a flat surface's at normal incidence, and the colour is that of its mirror reflection in daylight. They and ε are means over polarisations. The film is free-standing and has that mean ε, and the sunlight is AM1.5G. The sphere is far smaller than the wavelength, and a value for a range is a mean over photon energy. The dip is the lowest clear local minimum from 390 to 750 nm, and its place is only rough.", "r²SCAN puts the filled d bands of Au too high, so any transitions from them begin too low, in a true metal by some tenths of an eV. r²SCAN misplaces the f levels of La, so the transitions from or to them are unreliable.", "The lowest plasmon is taken as the first energy at which ε₁ rises through zero with an ε₂ under 2, or under 5 if that zero is sharp. The strongest peak of energy loss can lie far higher. Over 8 eV ε₁ often grazes zero, so the plasmon can be many eV wide, and another zero could have counted. Its energy hasn't been tested against measurement."], "values": {"unscreened_plasma_energy_of_free_electrons_eV": 4.25, "least_unscreened_plasma_energy_over_polarisations_eV": 2.85, "polarisation_of_plasmon_and_onset": "across c", "lowest_plasmon_eV": 12.8, "interband_onset_eV": null, "reflectance_percent": {"450 nm": 50, "550 nm": 49, "633 nm": 51, "650 nm": 52}, "permittivity_at_633_nm": {"ε1": -2.6, "ε2": 13}, "dip_in_reflectance": {"wavelength_nm": 580, "reflectance_percent": 48}, "interband_ε2": {"0.5 eV": 66, "0.75 eV": 39, "1 eV": 31, "1.25 eV": 22, "1.5 eV": 16, "2 eV": 13, "3 eV": 8.0, "5 eV": 7.6}, "plasmonic_quality_−ε1/ε2_at_633_nm": 0.19, "colour_CIELAB": {"L*": 76, "a*": -1, "b*": -1, "C*": 1}, "sunlight_absorbed_by_an_opaque_piece_percent": 40, "daylight_through_a_10_nm_film_percent": 31, "width_of_hyperbolic_range_eV": 0.0, "absorption_of_a_small_sphere_in_water_um2_per_um3": {"400 to 700 nm": 22, "700 to 1350 nm": 6.7}, "mean_interband_ε2_from_800_to_2500_nm": 32}, "structure": {"cell": {"a": 4.387, "c": 10.441}, "sites": [["La", "2g", 0, 0.5, 0.2439], ["Ni", "1a", 0, 0, 0], ["Au", "1b", 0.5, 0.5, 0], ["Au", "2g", 0, 0.5, 0.6345], ["Al", "1c", 0.5, 0.5, 0.5], ["Al", "1d", 0, 0, 0.5], ["Al", "2g", 0, 0.5, 0.8816]], "relaxed_in": "r²SCAN", "starting_structure": "a calculated one from the Alexandria database"}, "ground_state": {"method": "r²SCAN", "program": "our DFT code", "energy_above_hull_meV_per_atom": 50, "magnetic_order": "none"}, "repeats": [{"of": "a metal's optical spectrum", "report": ["Where the record gives no value, any figure that this repeat has for it isn't a value either.", "Optical spectrum by independent particles, in VASP with r²SCAN, on the structure that r²SCAN relaxed in our DFT code, without local fields or spin–orbit coupling. It takes from our DFT code what the highest bands add to ε₁. The free electrons' damping isn't calculated, but taken as 0.1 eV. VASP smears the transitions by 0.25 eV, against 0.1 in our DFT code, so more of the lowest ones' absorption can show at 0.5 eV.", "The free electrons' plasma energy is 4.28 eV (4.8 across c and 3.0 along c). The plasmon is given for light polarised across c, where the crystal conducts best. That polarisation's ε₁ first rises through zero at 3.34 eV, but with an ε₂ of 7.8 that is too damped to count as a plasmon. The lowest zero that is sharp, or has little loss, is the plasmon at 12.76 eV.", "The transitions between bands give a mean ε₂ of 82 at 0.5 eV, 31 at 1 eV, 14 at 2 eV, 8.8 at 3 eV and 7.8 at 5 eV. For light polarised across c, their ε₂ is already over 1 at 0.3 eV, the lowest energy that is looked at, so no onset is given. A clear window, in which it stays under 1 just above the plasmon, is looked for only where the plasmon lies under 5 eV.", "At 633 nm (1.96 eV) the mean ε is −2.6 + 14i, so that −ε₁/ε₂ is 0.19, and a flat surface reflects 52%, as a mean over polarisations.", "It reflects 49% at 450 nm, 50% at 550 nm and 53% at 650 nm. In daylight that is a lightness L* of 77, with a* = 0 (red is positive and green negative) and b* = 1 (yellow is positive and blue negative), for a chroma of 2.", "An opaque piece absorbs 40% of sunlight (AM1.5G), and a free film 10 nm thick, with its ε averaged over directions, would pass 31% of daylight.", "A sphere of it in water, far smaller than the wavelength, has a cross-section for absorption, in μm² for each μm³, of 22 from 400 to 700 nm and 6.5 from 700 to 1350 nm, as means over photon energy. It has no strong, clear peak between 0.5 and 5 eV, but rises to 64 by 5 eV. The sphere's plasmon needs ε₁ near −3.5 and a small ε₂.", "From 800 to 2500 nm the transitions between bands give a mean ε₂ of 35. Within that range their ε₂ is 82 at 0.5 eV, 44 at 0.75 eV, 31 at 1 eV, 23 at 1.25 eV and 17 at 1.5 eV.", "From 4.30 eV to 4.64 eV, ε₁ is negative for one polarisation and positive for another, and that is the widest of several such stretches. But to count as hyperbolic it has to be larger in size than ε₂ in both, and no such range is 0.05 eV wide. Within that stretch it comes nearest at 4.42 eV, where ε is −0.55 + 9.2i across c and 0.56 + 9.1i along c.", "These values are from the mean of the spectra on several k-meshes, whose plasma energies are 4.3, 4.3 and 4.3 eV."]}], "notes_on_the_results": {"notes": ["The free electrons' plasma energy is 4.25 eV (4.8 across c and 2.8 along c). The plasmon is given for light polarised across c, where the crystal conducts best. That polarisation's ε₁ first rises through zero at 3.30 eV, but with an ε₂ of 6.9 that is too damped to count as a plasmon. The lowest zero that is sharp, or has little loss, is the plasmon at 12.80 eV.", "Up to 8 eV, the mean ε₂ of the transitions between bands has a local peak of 9.4 at 4.4 eV. For light polarised across c, the ε₂ of the transitions between bands is already over 1 at 0.3 eV, the lowest energy that is looked at, so no onset is given. A clear window, in which it stays under 1 just above the plasmon, is looked for only where the plasmon lies under 5 eV.", "At 633 nm, depending on the polarisation, it reflects 52% across c and 48% along c, a contrast of 4 points.", "Between 0.5 and 5 eV, a small sphere of it in water absorbs with its most prominent peak at 3.16 eV, where its cross-section for each volume is 40 μm² per μm³ and ε is −1.6 + 7.2i for the polarisation that absorbs most. By 5 eV that cross-section has risen further, to 65. The sphere's plasmon needs ε₁ near −3.5 and a small ε₂.", "From 4.31 eV to 4.59 eV, ε₁ is negative for one polarisation and positive for another, and that is the widest of several such stretches. But to count as hyperbolic it has to be larger in size than ε₂ in both, and no such range is 0.05 eV wide. Within that stretch it comes nearest at 4.47 eV, where ε is −0.68 + 9.2i across c and 0.76 + 9.6i along c."]}, "run_times": {"this_property": ["Our DFT code, r²SCAN single point with independent-particle optics (10 atoms, 294 k-points, 147-point k-mesh for the optics, 145 bands, k·p interpolation between the k-points): 83 s on 4 vCPUs (AMD EPYC)."]}}